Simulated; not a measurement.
{"formula": "Bi(SH)S", "space_group": "Pnma", "property": "spin–orbit splittings at the band edges", "method": {"name": "r²SCAN with spin–orbit coupling", "program": "dft", "known_error": "In our tests on 11 semiconductors with no atom heavier than tellurium, r²SCAN's split-off energies were typically 5% under the measured ones (in Carrier and Wei, arXiv:cond-mat/0403409), while its gaps are usually too narrow, and its spin splittings have had only one test against measurement (Sakano et al., arXiv:1205.3005)."}, "notes": ["The bands, and so the gap, were made self-consistent with spin–orbit coupling, with no atom moved.", "The crystal has an inversion, which with time reversal keeps every level twofold, so no band's spins are split.", "Coordinates of k are in the reciprocal axes of the conventional cell.", "The remaining notes are on the crystal's structure and ground state.", "Without spin–orbit coupling, the gap in r²SCAN+rVV10 of a compound of Pb, Bi or Po can be far wider than the real one, as it is in PbTe and Bi₂Te₃.", "With spin–orbit coupling a gap in r²SCAN+rVV10 is usually too narrow, so it needn't be nearer the real one than the gap without."], "structure": {"cell": {"a": 7.361, "b": 4.002, "c": 11.406}, "sites": [["Bi", "4c", 0.1251, 0.25, 0.128], ["H", "4c", 0.422, 0.25, 0.858], ["S", "4c", 0.0479, 0.25, 0.7281], ["S", "4c", 0.3005, 0.25, 0.4652]], "relaxed_in": "r²SCAN+rVV10", "starting_structure": "a guess, made by putting other elements into another crystal's structure, and relaxing or resizing it with learned potentials"}, "values": {"r²SCAN_gap_without_the_coupling_eV": 2.13, "r²SCAN_gap_with_the_coupling_eV": 1.29, "valence_top_at": "near k = (0.19, 0.27, 0.01)", "conduction_bottom_at": "Γ", "valence_spin_splitting_meV": 0, "valence_spin_splitting_coefficient_α_eV_Å": 0, "conduction_spin_splitting_meV": 0, "conduction_spin_splitting_coefficient_α_eV_Å": 0}, "ground_state": {"method": "r²SCAN+rVV10", "program": "dft", "energy_above_hull_meV_per_atom": 0, "magnetic_order": "none"}, "notes_on_the_results": {"notes": ["Without the coupling, neither edge is a threefold level that lies clear of the other bands, so no split-off energy is given."]}, "run_times": {"this_property": ["r²SCAN single point, 2 runs (16 atoms): 6 s (24 k-points) and 10 s (112 k-points) on 4 vCPUs (AMD EPYC).", "r²SCAN single point with band energies, 3 runs (16 atoms, 24 k-points): from 4 s (bands at 71 k-points) to 10 s (bands at 43 k-points) on 16 vCPUs, summing to 20 s.", "r²SCAN single point with band energies (16 atoms, 24 k-points, bands at 10 k-points): 7 s on 4 vCPUs (AMD EPYC).", "r²SCAN+SOC single point with band energies (16 atoms, 24 k-points, with a search for the band edges over many further k-points): 9 s on 16 vCPUs (AMD EPYC).", "Together these used 9.3 vCPU-minutes."]}}